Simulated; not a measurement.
{"formula": "Nb3Cr3C", "space_group": "Fd-3m", "property": "Seebeck coefficient against doping and temperature", "of": {"carriers": "electrons"}, "method": {"name": "Boltzmann equation at a constant relaxation time, on HSE06's bands with spin–orbit coupling, as our own script fitted them to its levels and r²SCAN's", "program": "The DFT code and BoltzTraP2 26.3.1", "known_error": "In our tests on five undoped semimetals at 300 K, it had the wrong sign in two, and missed the measured coefficients by 8 to 79 μV/K, while it gave another, Fe₂VAl, a false gap of about 1 eV. In later tests with the DFT code on ScAs and WSi₂, whose bands overlap by over 1 eV, it had the right signs, and missed their small coefficients by up to 7 μV/K. Our only test on a doped crystal whose bands overlap by over 0.1 eV in r²SCAN was Cu₃SbSe₄, which is really a semiconductor, and there it missed measured coefficients by up to 370 μV/K."}, "notes": ["BoltzTraP2 interpolated the bands from 107 k-points that symmetry leaves distinct, and misses further points near the edges by about 6 meV.", "Each mass is that of one parabolic band with as many electrons and the same conductivity or Seebeck coefficient. Those are of the electrons alone, and count the undoped crystal's own among them.", "While one sign of carrier conducts, the coefficient depends on how the relaxation time changes with energy, and not on its length. The second set of values has scattering in proportion to the density of states, which in doped crystals missed measurements by more, nearly always falling short, and sometimes had the wrong sign. Among undoped semimetals it had the measured sign in CoSi, NbP, NbAs, TaAs and ScAs, but on r²SCAN's bands not in Fe₂VAl.", "Doping only moves the Fermi level in the static crystal's bands, which is crude at 10²¹ per cm³. Phonon drag and polarons are left out, and whether the crystal can be so doped or so heated isn't calculated.", "The remaining notes are on the crystal's structure and ground state.", "r²SCAN puts the magnetic metals Cr, Fe and Co too low in energy beside many of their compounds, so one that has been made can seem unstable, most of all where that element is among its competing phases."], "caution": "Some of these results are doubtful; see the notes after them.", "structure": {"origin_choice": 2, "cell": {"a": 11.498}, "sites": [["Nb", "48f", 0.4326, 0.125, 0.125], ["Cr", "16c", 0, 0, 0], ["Cr", "32e", 0.2034, 0.2034, 0.2034], ["C", "16d", 0.5, 0.5, 0.5]], "relaxed_in": "r²SCAN", "starting_structure": "a calculated one from the Materials Project"}, "values": {"net_doping_per_cm3": [1e+18, 1e+19, 1e+20, 1e+21], "seebeck_coefficient_microvolt_per_K": {"300 K": [34, 30, -30, -81], "600 K": [-18, -19, -37, -100], "900 K": [-25, -25, -32, -77]}, "seebeck_coefficient_with_scattering_by_density_of_states_microvolt_per_K": {"300 K": [11, 12, 17, -18], "600 K": [9, 9, 11, 10], "900 K": [3, 3, 4, 14]}, "conductivity_over_relaxation_time_1e18_per_ohm_m_s": {"300 K": [11, 10, 10, 39], "600 K": [18, 18, 18, 32], "900 K": [25, 25, 25, 31]}, "undoped_seebeck_coefficient_microvolt_per_K": {"300 K": 35, "600 K": -17, "900 K": -24}, "undoped_seebeck_coefficient_with_scattering_by_density_of_states_microvolt_per_K": {"300 K": 11, "600 K": 9, "900 K": 3}, "undoped_conductivity_over_relaxation_time_1e18_per_ohm_m_s": {"300 K": 11, "600 K": 18, "900 K": 25}, "undoped_carriers_of_each_sign_per_cm3": {"300 K": 8.3e+19, "600 K": 2.4e+20, "900 K": 5.2e+20}, "fermi_level_above_the_conduction_band_bottom_eV": {"300 K": [0.15, 0.15, 0.17, 0.28], "600 K": [0.14, 0.14, 0.16, 0.25], "900 K": [0.13, 0.13, 0.14, 0.21]}, "conductivity_mass_in_electron_masses": {"300 K": [0.48, 0.49, 0.54, 0.73], "600 K": [0.74, 0.75, 0.77, 0.98], "900 K": [1.2, 1.2, 1.2, 1.4]}, "seebeck_mass_in_electron_masses": {"300 K": [0.84, 0.88, 1.3, 2.9], "600 K": [1.9, 1.9, 2.0, 2.4], "900 K": [2.2, 2.2, 2.2, 2.3]}, "highest_power_factor_over_relaxation_time_1e10_W_per_m_K2_s": {"300 K": 28, "600 K": 32, "900 K": 18}, "doping_at_that_power_factor_per_cm3": {"300 K": 7e+20, "600 K": 1e+21, "900 K": 1e+21}, "seebeck_coefficient_at_that_power_factor_microvolt_per_K": {"300 K": -97, "600 K": -100, "900 K": -77}, "with_a_coefficient_of_at_least_100_microvolt_per_K": {"highest_power_factor_over_relaxation_time_1e10_W_per_m_K2_s": {"300 K": 28}, "doping_at_that_power_factor_per_cm3": {"300 K": 7e+20}, "seebeck_coefficient_at_that_power_factor_microvolt_per_K": {"300 K": -100}}, "overlap_of_these_bands_eV": 0.17}, "ground_state": {"method": "r²SCAN", "program": "dft", "energy_above_hull_meV_per_atom": 139, "magnetic_order": "none"}, "notes_on_the_results": {"notes": ["The bands are r²SCAN's, corrected by a fit to HSE06's own levels at 57 k-points. Near the edges the fit misses a point that is left out of it by about 30 meV, on average.", "The bands have an overlap of 0.17 eV, against an overlap of 0.39 eV in r²SCAN with spin–orbit coupling. A narrow gap or an overlap can change much with the method, and these results with it. HSE06 was made self-consistent on a thin k-mesh, which can widen a narrow gap by about 0.05 eV.", "Within 0.3 eV of their bottom, the conduction bands have minima at Γ (one valley), at L (4 valleys, 0.16 eV higher) and at L (4 valleys, 0.21 eV higher). Near the valence band's top the fit misses one of HSE06's own levels by 80 meV. Near the conduction band's bottom the fit misses one of HSE06's own levels by 59 meV, so a valley there may be only the fit's, and the electrons' masses and coefficients may be well off. Valleys with a barrier of under 15 meV between them count as one.", "If the real crystal has a gap, even HSE06 may leave it too narrow or closed, since the structure was relaxed without one, which can move the bonds that set it.", "The undoped crystal's own electrons and holes change the coefficient by 10 μV/K or more up to 10²⁰ per cm³ at 300 K, up to 10²¹ at 600 K and up to 10²¹ at 900 K, and the second set's often at heavier doping and lower temperature too. Those values, of which some even have their sign reversed, hang on the overlap, and on giving electrons and holes the same relaxation time.", "The undoped values hang on the overlap, and the coefficient above all on the assumption that electrons and holes have the same relaxation time. At 600 and 900 K the two sets disagree even in its sign, so the bands alone don't settle it.", "The highest power factor is sought among the dopings of 10¹⁷ to 10²¹ per cm³ that give the coefficient the carriers' own sign, and leave the Fermi level within 0.5 eV of the overlap. At 600 and 900 K it is still rising at one of those limits. At 300 and 900 K its coefficient is under 100 μV/K in size, so the carriers' own conduction of heat would leave a poor thermoelectric."]}, "run_times": {"this_property": ["r²SCAN+SOC single point with band energies, 10 runs (28 atoms, 5×5×5 k-mesh): from 27 s (bands at 3 k-points) to 84 s (bands at 40 k-points) on 16 vCPUs (AMD EPYC), summing to 9.1 min.", "Gaussian-process model of a hybrid's correction to the bands, 5 runs: 2 to 5 s each on 4 vCPUs, summing to 14 s.", "HSE06+SOC single point with band energies, 9 runs (28 atoms, 2×2×2 k-mesh, bands at 6 k-points, light settings): 1.8 to 2.8 min each on 32 vCPUs (AMD EPYC), summing to 18 min.", "BoltzTraP2, band interpolation and Boltzmann transport (28 atoms, 33 bands, 107 irreducible k-points): 10 s on 4 vCPUs (Intel Xeon).", "BoltzTraP2, band interpolation and search for valleys (28 atoms, 33 bands, 107 irreducible k-points): 7 s on 4 vCPUs (Intel Xeon).", "Together these used 12 vCPU-hours."]}}